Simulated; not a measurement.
{"formula": "Ca2LuTaO6", "space_group": "P2_1/c", "property": "electric field gradients and quadrupole couplings", "method": {"name": "r²SCAN", "program": "dft", "known_error": "In our tests on 74 crystals, 83 quadrupole couplings of various elements lay typically 10% from the measured ones, and within 25% four times in five, though small ones can be far off."}, "notes": ["The gradients are for atoms at rest. Vzz is the tensor's principal value of largest size. A coupling is the size of eQVzz/h, for the isotope's tabulated quadrupole moment Q (Stone, IAEA, INDC(NDS)-0833, 2021). A site's number counts its element's sites in the structure's order.", "Spin–orbit coupling is left out, which can move the gradients at and beside Lu and Ta. In our tests it moved some heavy elements' by next to nothing, and Bi's in Bi₂Se₃ by over half.", "The remaining notes are on the crystal's structure and ground state.", "In a wide-gap oxide of Ti, V, Nb, Ta, Mo or W, the gap in r²SCAN is typically 0 to 15% below the measured edge of absorption, by our tests.", "With spin–orbit coupling a gap in r²SCAN is usually too narrow, so it needn't be nearer the real one than the gap without."], "caution": "Some of these results are doubtful; see the notes after them.", "values": {"sites": {"Ca": {"Vzz_1e21_V_per_m2": -2.57, "asymmetry": 0.44, "isotope": "43Ca", "quadrupole_coupling_size_MHz": 2.53, "highest_NQR_line_MHz": 0.532}, "Lu": {"Vzz_1e21_V_per_m2": 5.6, "asymmetry": 0.69, "isotope": "175Lu", "quadrupole_coupling_size_MHz": 473, "highest_NQR_line_MHz": 96.2}, "Ta": {"Vzz_1e21_V_per_m2": 5.75, "asymmetry": 0.91, "isotope": "181Ta", "quadrupole_coupling_size_MHz": 441, "highest_NQR_line_MHz": 86.2}, "O1": {"Vzz_1e21_V_per_m2": -0.66, "asymmetry": 0.74, "Vzz_axis": "at 87° to its shortest bond (to Ta)", "isotope": "17O", "quadrupole_coupling_size_MHz": 0.408, "highest_NQR_line_MHz": 0.113}, "O2": {"Vzz_1e21_V_per_m2": 1.15, "asymmetry": 0.73, "Vzz_axis": "at 84° to its shortest bond (to Ta)", "isotope": "17O", "quadrupole_coupling_size_MHz": 0.713, "highest_NQR_line_MHz": 0.197}, "O3": {"Vzz_1e21_V_per_m2": -1.27, "asymmetry": 0.49, "Vzz_axis": "at 88° to its shortest bond (to Ta)", "isotope": "17O", "quadrupole_coupling_size_MHz": 0.787, "highest_NQR_line_MHz": 0.226}}}, "structure": {"cell": {"a": 5.555, "b": 5.764, "c": 9.725, "beta": 124.79}, "sites": [["Ca", "4e", 0.262, 0.0532, 0.7477], ["Lu", "2a", 0, 0, 0], ["Ta", "2d", 0.5, 0, 0.5], ["O", "4e", 0.1554, 0.0429, 0.2636], ["O", "4e", 0.2636, 0.6877, 0.0534], ["O", "4e", 0.3783, 0.2134, 0.0614]], "relaxed_in": "r²SCAN", "starting_structure": "a guess, made by putting other elements into a known structure and scaling its cell"}, "ground_state": {"method": "r²SCAN", "program": "dft", "energy_above_hull_meV_per_atom": 0, "magnetic_order": "none"}, "notes_on_the_results": {"notes": ["By Löwdin's projections, O1's p orbital along the axis of Vzz holds 1.69 electrons, and the two across it 1.66 each on average; O2's p orbital along the axis of Vzz holds 1.67 electrons, and the two across it 1.67 each on average; O3's p orbital along the axis of Vzz holds 1.69 electrons, and the two across it 1.66 each on average. These counts move charge from anions to cations, so they compare only between sites with like neighbours, and to about 0.03 electron. In our tests an imbalance of under 0.2 electron followed the gradient poorly.", "Where the asymmetry is near 1, Vzz's sign and axis say little."]}, "run_times": {"this_property": ["r²SCAN single point with electric field gradients (20 atoms, 150 k-points): 9 s on 16 vCPUs (Intel Xeon).", "r²SCAN single point (20 atoms, 150 k-points): 13 s on 16 vCPUs (Intel Xeon).", "Together these used 5.9 vCPU-minutes."]}}